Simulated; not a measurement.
{"formula": "Ag2Cu2NpS4", "space_group": "C2/m", "property": "relaxed structure and formation energy", "method": {"name": "r²SCAN", "program": "dft", "known_error": "On compounds of Pa to Cm in our tests, with or without rVV10, it missed over 50 measured formation enthalpies by 0.07 to 0.08 eV per atom and 147 volumes by 2.2% on average."}, "notes": ["A learned potential took the relaxation's first steps, and DFT finished it. No distortion of lower symmetry was looked for, except any that an order of spins or orbitals brings, so the crystal may be unstable against one.", "The values with spin–orbit coupling rest on a further run, with no atom moved and the spins started along c. All the others leave it out. With Pa to Cm we haven't tested the coupling's effect on the formation energy against measurement, and it can differ much between functionals and between programs.", "The hull is built from a list of measured and predicted phases of these elements, in the same method. Most of those were relaxed by a learned potential and then loosely by DFT, which in a few left the potential's cell as it was.", "In our tests the cohesive energies of 22 transition metals missed by 0.4 eV per atom on average, and a compound carries its elements' errors in proportion.", "In our tests the cohesive energies of Th to Cm missed by up to 1 eV per atom.", "A label such as S1 counts that element's sites, in the structure's order.", "The formation energy is relative to fcc Ag, fcc Cu, α-Np and orthorhombic S₈.", "Our list of phases has no other structure of this formula, so none was compared.", "A partly filled 5f shell has several states in r²SCAN, and a calculation can end in one that is up to 0.1 eV per atom above the lowest, with another gap and another ranking of the magnetic orders.", "The moments on neptunium are the spins alone, without the orbital moment, which opposes the spin and is usually as large or larger. The real moments on neptunium, and their order, may be quite different, or they may vanish.", "Neptunium has no stable isotope, so this crystal is radioactive.", "r²SCAN can choose the wrong magnetic order, or give one to a crystal that really has none."], "structure": {"cell": {"a": 13.877, "b": 3.89, "c": 7.484, "beta": 121.29}, "sites": [["Ag", "4i", 0.135, 0, 0.7302], ["Cu", "4i", 0.3186, 0, 0.6173], ["Np", "2a", 0, 0, 0], ["S", "4i", 0.2261, 0, 0.2503], ["S", "4i", 0.4902, 0, 0.2452]], "relaxed_in": "r²SCAN", "before_relaxation": {"source": "a calculated one from the Alexandria database", "space_group": "C2/m", "cell": {"a": 13.904, "b": 3.908, "c": 7.577, "beta": 121.78}, "sites": [["Ag", "4i", 0.1395, 0, 0.7492], ["Cu", "4i", 0.3198, 0, 0.6194], ["Np", "2a", 0, 0, 0], ["S", "4i", 0.2274, 0, 0.253], ["S", "4i", 0.487, 0, 0.2326]]}}, "values": {"formation_energy_eV_per_atom": -0.744, "energy_above_hull_meV_per_atom": 28, "cohesive_energy_eV_per_atom": 4.05, "band_gap_eV": 0.5, "gap_is_direct": false, "least_direct_gap_eV": 0.63, "density_g_per_cm3": 6.81, "volume_Å3_per_atom": 19.18, "magnetic_order": "antiferromagnetic", "kind_of_order_is_decided_in_this_method": true, "net_moment_μB_per_formula_unit": 0.0, "formation_energy_with_spin_orbit_eV_per_atom": -0.736, "band_gap_with_spin_orbit_eV": 0.52, "dimensions_of_bonding": 3, "is_polar": false, "nearest_neighbours_Å": {"Cu–S": 2.29, "Ag–S": 2.68, "Np–S": 2.69}, "neighbours": {"Ag": "4 S (2 at 2.68 and 2 at 2.69 Å), 1 Cu at 3.07 Å and 1 Np at 3.39 Å [AgS₄, all to one side, with angles of 87, 93 and 174°]", "Cu": "4 S (1 at 2.29, 1 at 2.35 and 2 at 2.41 Å), 2 Cu at 2.65 Å, 1 Ag at 3.07 Å and 2 Np at 3.29 Å [CuS₄ tetrahedron]", "Np": "6 S (2 at 2.69 and 4 at 2.73 Å), 4 Cu at 3.29 Å and 2 Ag at 3.39 Å [NpS₆ octahedron]", "S1": "3 Cu (1 at 2.35 and 2 at 2.41 Å), 2 Ag at 2.69 Å and 1 Np at 2.69 Å", "S2": "1 Cu at 2.29 Å, 2 Ag at 2.68 Å and 2 Np at 2.73 Å"}, "shortest_distances_of_other_pairs_Å": {"Ag–Ag": 3.53, "Np–Np": 3.89}, "lowest_mixture_of_other_formulas": [{"formula": "Cu2Np3S7", "space_group": "P6_3", "share_of_atoms": 0.444, "formation_energy_eV_per_atom": -1.512, "structure_is_by_analogy": true}, {"formula": "CuS", "space_group": "R-3m", "share_of_atoms": 0.296, "formation_energy_eV_per_atom": -0.293, "structure_is_from": "our own calculations"}, {"formula": "Ag", "share_of_atoms": 0.148}, {"formula": "Ag2S", "space_group": "Cmcm", "share_of_atoms": 0.111, "formation_energy_eV_per_atom": -0.125, "structure_is_from": "the Materials Project"}], "energy_above_that_mixture_meV_per_atom": 28}, "notes_on_the_results": {"notes": ["Through its 4 S, Ag shares edges with 2 Ag, 1 Cu and 1 Np, and corners with 6 Cu and 4 Np. Through its 4 S, Cu shares edges with 1 Ag, 2 Cu and 2 Np, and corners with 6 Ag, 2 Cu (Cu–S–Cu 108°) and 1 Np. Through its 6 S, Np shares edges with 2 Ag, 4 Cu and 2 Np, and corners with 8 Ag and 2 Cu.", "The CuS in the mixture lies 8 meV per atom below a measured form, which is in space group P6_3/mmc (COD 9009723).", "Its gap is called direct or indirect in the zone of the magnetic cell, which is twice as large as the crystal's primitive cell and folds its bands. r²SCAN puts the filled 5f levels of neptunium too high and the empty ones too low, so the real gap may be much wider than r²SCAN's.", "Spin–orbit coupling changes the gap by at most a third, and on average narrows the direct gaps by under a third of the least one, so the bands are taken not to be inverted by it."]}, "run_times": {"relaxation_and_ground_state": ["The learned potential PET-OMat, first guess at the structure, which DFT may not use (9 atoms): 7 s on 4 vCPUs (AMD EPYC).", "r²SCAN single point, 4 runs (9 atoms): from 18 s (120 k-points, light settings) to 64 s (48 k-points, spin-polarised) on 4 vCPUs (Intel Xeon), summing to 3.3 min.", "r²SCAN single point, 8 runs (spin-polarised): from 28 s (9 atoms, 225 k-points) to 2.4 min (18 atoms, 120 k-points) on 16 vCPUs (Intel Xeon), summing to 7.2 min.", "r²SCAN relaxation, 2 runs (spin-polarised): 2.5 min (9 atoms, 120 k-points, 8 steps) and 4.4 min (18 atoms, 4×4×4 k-mesh, 5 steps) on 16 vCPUs.", "r²SCAN single point with band energies, 5 runs (18 atoms, spin-polarised): from 94 s (36 k-points, bands at 14 k-points) to 2.8 min (120 k-points, bands at 203 k-points) on 16 vCPUs (Intel Xeon), summing to 11 min.", "r²SCAN+SOC single point with band energies, 2 runs (18 atoms, 36 k-points): 22 min (bands at 14 k-points) and 92 min (with a search for the band edges over many further k-points) on 16 vCPUs (Intel Xeon).", "Together these used 37 vCPU-hours."]}}